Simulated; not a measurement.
{"material": "amorphous SiO₂/largely crystalline HfO₂ with an oxide layer of 50% Ge and 50% La", "family": "dipole layers between amorphous silica and largely crystalline hafnia", "design": {"dopant": "Ge", "codopant": "La", "share": 50}, "added_cations_1e14_per_cm2": {"Ge": 3.63, "La": 3.63}, "method": "Learned potentials made this structure. NEP89 quenched the two films, and PET-MAD relaxed them, and then, with every mass set to 25 u, melted the middle of the stack at 5000 K, held it at 3200 K for 4.5 ps, cooled it to 1400 K in 9 ps and then to 100 K, and relaxed it. r²SCAN at 500 eV (PAW, Γ point, dipole correction) then relaxed it for up to 12 steps, towards 0.12 eV/Å. Atoms tagged 0 stayed where the potentials put them, and those tagged 2 moved as one body. The undoped stacks' and crystalline oxides' values were calculated beforehand in the DFT code, with the same PAW files. A threshold shift is the vacuum step of a blank, which is the same stack with a layer of HfO₂, less this stack's.", "check_against_measurements": "This method missed its check: for six elements, differences between mean shifts were 0.32 V off, where 0.25 was allowed and predicting no change gives 0.44. That supports a large change's direction, and not its size. The other quantities are unchecked. No measured shift was compared for Ge.", "limits": "There is no silicon channel, gate metal or fixed charge, and the layer was put at the interface by hand. The potentials have no explicit long-range electrostatics. PET-MAD's energies favour large dipoles more than r²SCAN's do, so it probably exaggerates differences between layers. The slab's free faces can set its gap. The melt's height is fixed by an assumed volume for each oxide, which the added thickness mostly repeats.", "note": "This is one small glass. Its step scatters from glass to glass by 0.6 to 1.2 V, depending on the layer, so only the mean of many is a prediction. A state's shares are as the DFT code divides it among the atoms, and another division would give other shares.", "zero_of_the_shifts": "The blank only adds HfO₂ to HfO₂, which should shift nothing, yet its vacuum step lies 0.26 ± 0.05 V from that of the stack with no layer, for an unknown cause. So the zero of these shifts is unsure by about that much, and those from the blank were mostly more negative than the measured ones.", "threshold_shift_of_all_cells_V": {"mean": -0.325, "standard_error": 0.071, "cells": 128, "mean_from_the_stack_with_no_layer": -0.06}, "r2SCAN": {"vacuum_step_hafnia_less_silica_eV": -2.126, "slab_gap_eV": 3.47, "highest_filled_state_shares": {"O": 0.95, "Si": 0.04, "Hf": 0.0, "Ge": 0.0, "La": 0.01}, "lowest_empty_state_shares": {"O": 0.42, "Si": 0.0, "Hf": 0.54, "Ge": 0.02, "La": 0.01}, "threshold_shift_V": 0.22, "largest_force_left_eV_per_angstrom": 0.084, "dopants": {"Ge": {"effective_coordination_number": 4.16, "oxygen_bond_angstrom": 1.768, "share_of_its_oxygens_on_Si": 0.12, "share_of_its_oxygens_on_Hf": 0.76}, "La": {"effective_coordination_number": 5.18, "oxygen_bond_angstrom": 2.416, "share_of_its_oxygens_on_Si": 0.5, "share_of_its_oxygens_on_Hf": 0.4}}, "Si_O_Si_bridges": 43, "oxygens_on_one_Si": 10, "O_O_bonds": 0}, "structure_from_the_learned_potentials": {"cell_angstrom": [10.5, 10.5, 30.0], "elements": "O O O O O Si O Si O O O O Si O Si O Si O Si O O O O Si O Si Si Si O Si O O O Si O Si Si O Si Si O O Si O O Si O Si O O O O O O O Si Si O O O O Si O O O O O O Si O O Si O Hf O O O O Hf Hf O O Hf O O Hf O O Hf O Hf O O O O O Hf O Hf O O O O O O O Hf O O O Hf Hf Hf O O Hf O Hf Hf O O O Hf Hf Hf O O O O O O Hf Hf Hf O O Hf O O O O O O Hf Ge O O O O O Ge O O Ge O La La O O La O La O O Ge O", "tags": "0001011101010110011000000001011011100000001011011100110001011111101111011222212112112211212122221211222212212112211212122211112221121112111112121111111111111111111111", "positions_angstrom": [[1.98, 3.914, 8.209], [7.871, 2.614, 8.327], [5.545, 5.747, 6.831], [4.684, 7.688, 10.296], [4.013, 0.08, 6.251], [1.18, 1.426, 12.2], [6.033, 4.796, 10.932], [0.95, 6.249, 11.37], [9.98, 6.447, 5.449], [6.936, 3.188, 13.046], [4.756, 4.007, 8.598], [6.444, 8.441, 12.952], [0.583, 4.335, 8.938], [6.71, 9.351, 10.492], [3.404, 8.126, 11.193], [0.914, 9.46, 9.188], [7.845, 2.907, 6.712], [0.198, 1.528, 15.253], [2.068, 10.447, 9.755], [8.814, 4.104, 6.191], [8.344, 1.584, 5.876], [6.611, 7.559, 8.508], [1.002, 4.284, 5.795], [5.262, 9.753, 6.867], [1.362, 9.98, 6.675], [8.335, 0.04, 6.399], [10.143, 5.045, 6.29], [9.018, 0.457, 11.772], [5.351, 8.254, 6.243], [3.993, 5.496, 14.708], [9.623, 9.561, 12.109], [2.798, 0.661, 8.502], [8.321, 3.546, 10.812], [6.393, 9.823, 12.01], [1.665, 0.246, 13.19], [9.176, 7.733, 6.088], [5.084, 4.227, 7.029], [10.095, 8.07, 7.384], [2.203, 3.553, 6.621], [0.196, 9.522, 7.74], [6.27, 3.27, 6.461], [4.989, 9.603, 8.454], [5.031, 8.104, 13.811], [9.394, 0.018, 7.654], [8.825, 1.031, 10.267], [4.799, 3.891, 10.256], [2.123, 1.965, 6.316], [2.67, 4.274, 12.302], [4.987, 10.455, 12.318], [10.046, 1.676, 12.442], [6.756, 10.362, 6.738], [8.835, 9.25, 5.47], [2.169, 7.169, 10.867], [7.512, 0.444, 12.483], [10.26, 2.956, 9.111], [2.582, 0.539, 6.903], [6.294, 7.138, 6.961], [3.023, 9.613, 10.714], [7.734, 7.048, 6.28], [5.172, 6.548, 14.368], [4.894, 2.462, 10.958], [7.281, 4.293, 11.854], [8.164, 5.304, 12.77], [1.516, 5.344, 12.653], [1.393, 1.101, 10.662], [10.331, 5.324, 7.892], [3.389, 4.528, 10.884], [0.736, 5.042, 10.327], [8.796, 2.528, 9.643], [3.806, 4.394, 13.494], [3.7, 4.014, 6.213], [5.748, 8.558, 9.449], [2.034, 2.78, 12.539], [1.824, 7.382, 23.023], [5.322, 0.7, 24.551], [0.074, 1.013, 22.724], [5.321, 3.507, 24.489], [8.913, 7.655, 20.858], [8.825, 2.132, 23.018], [6.999, 1.144, 20.38], [0.31, 4.983, 19.538], [1.822, 0.7, 24.546], [3.634, 3.334, 20.392], [1.238, 5.859, 17.274], [5.326, 8.76, 24.497], [5.325, 7.384, 23.028], [8.388, 10.127, 20.472], [8.651, 5.992, 17.685], [3.575, 10.048, 24.122], [2.016, 7.436, 20.966], [0.076, 10.05, 24.12], [1.991, 9.959, 20.139], [3.574, 1.014, 22.731], [8.824, 5.947, 24.548], [5.319, 5.946, 24.551], [7.078, 8.792, 22.546], [1.862, 9.693, 18.035], [0.074, 6.266, 22.729], [10.279, 9.149, 20.325], [5.617, 10.036, 20.328], [1.822, 5.946, 24.544], [3.574, 6.267, 22.728], [1.82, 3.507, 24.484], [7.073, 6.268, 22.736], [1.726, 1.295, 17.547], [3.567, 3.536, 22.534], [0.071, 4.796, 24.113], [5.649, 1.826, 16.125], [0.074, 8.787, 22.543], [8.561, 3.353, 16.349], [10.035, 1.227, 17.163], [3.57, 4.796, 24.115], [5.323, 2.132, 23.022], [5.796, 6.589, 17.509], [6.513, 3.892, 17.866], [7.075, 10.05, 24.127], [5.286, 2.299, 20.884], [1.823, 2.132, 23.015], [7.07, 8.474, 20.411], [1.827, 8.758, 24.492], [8.823, 3.508, 24.487], [0.069, 3.538, 22.53], [10.476, 3.23, 20.388], [4.891, 4.903, 17.841], [1.812, 6.528, 19.219], [8.165, 0.878, 16.463], [7.072, 3.541, 22.536], [7.074, 1.017, 22.737], [8.826, 8.759, 24.5], [8.764, 2.285, 20.868], [3.917, 10.363, 17.736], [7.072, 4.797, 24.12], [9.977, 4.646, 17.437], [3.736, 8.9, 20.433], [5.3, 7.532, 20.874], [8.829, 0.701, 24.548], [3.649, 1.64, 17.013], [1.823, 2.521, 20.758], [7.361, 8.45, 18.429], [7.555, 8.002, 15.749], [10.445, 7.354, 14.982], [3.583, 8.79, 22.541], [4.893, 9.179, 14.973], [8.825, 7.386, 23.028], [7.446, 7.134, 17.225], [4.229, 4.574, 16.023], [3.556, 5.188, 19.543], [10.336, 10.364, 18.563], [3.158, 8.008, 18.667], [10.025, 2.816, 18.417], [1.616, 0.499, 14.926], [1.45, 9.655, 16.021], [10.133, 6.978, 11.72], [1.042, 6.199, 15.498], [0.128, 4.634, 15.451], [9.17, 3.386, 14.031], [6.22, 9.845, 16.668], [3.975, 2.975, 18.452], [2.665, 6.375, 14.942], [8.859, 7.674, 13.356], [3.79, 8.014, 12.756], [4.947, 1.948, 13.216], [6.89, 1.403, 18.504], [0.528, 8.039, 18.816], [7.112, 2.408, 17.021], [3.098, 1.46, 15.083]]}, "structure_after_r2SCAN": {"cell_angstrom": [10.5, 10.5, 30.0], "elements": "O O O O O Si O Si O O O O Si O Si O Si O Si O O O O Si O Si Si Si O Si O O O Si O Si Si O Si Si O O Si O O Si O Si O O O O O O O Si Si O O O O Si O O O O O O Si O O Si O Hf O O O O Hf Hf O O Hf O O Hf O O Hf O Hf O O O O O Hf O Hf O O O O O O O Hf O O O Hf Hf Hf O O Hf O Hf Hf O O O Hf Hf Hf O O O O O O Hf Hf Hf O O Hf O O O O O O Hf Ge O O O O O Ge O O Ge O La La O O La O La O O Ge O", "tags": "0001011101010110011000000001011011100000001011011100110001011111101111011222212112112211212122221211222212212112211212122211112221121112111112121111111111111111111111", "positions_angstrom": [[1.98, 3.914, 8.209], [7.871, 2.614, 8.327], [5.545, 5.747, 6.831], [4.727, 7.717, 10.307], [4.013, 0.08, 6.251], [1.14, 1.477, 12.17], [6.049, 4.849, 10.978], [0.982, 6.309, 11.309], [9.98, 6.447, 5.449], [7.186, 3.276, 13.02], [4.756, 4.007, 8.598], [6.477, 8.44, 12.891], [0.583, 4.335, 8.938], [6.727, 9.405, 10.468], [3.436, 8.151, 11.181], [0.914, 9.46, 9.188], [7.845, 2.907, 6.712], [0.443, 1.835, 15.177], [2.059, 10.455, 9.755], [8.814, 4.104, 6.191], [8.344, 1.584, 5.876], [6.611, 7.559, 8.508], [1.002, 4.284, 5.795], [5.262, 9.753, 6.867], [1.362, 9.98, 6.675], [8.335, 0.04, 6.399], [10.143, 5.045, 6.29], [8.968, 0.567, 11.788], [5.351, 8.254, 6.243], [4.047, 5.516, 14.607], [9.64, 9.689, 12.056], [2.798, 0.661, 8.502], [8.388, 3.732, 10.73], [6.377, 9.836, 11.988], [1.703, 0.354, 13.176], [9.176, 7.733, 6.088], [5.084, 4.227, 7.029], [10.095, 8.07, 7.384], [2.203, 3.553, 6.621], [0.196, 9.522, 7.74], [6.27, 3.27, 6.461], [4.989, 9.603, 8.454], [5.097, 8.065, 13.772], [9.394, 0.018, 7.654], [8.711, 1.142, 10.307], [4.848, 3.925, 10.248], [2.123, 1.965, 6.316], [2.648, 4.309, 12.258], [4.985, 10.475, 12.332], [10.013, 1.75, 12.442], [6.756, 10.362, 6.738], [8.835, 9.25, 5.47], [2.236, 7.17, 10.8], [7.476, 0.463, 12.523], [10.26, 2.956, 9.111], [2.582, 0.539, 6.903], [6.294, 7.138, 6.961], [3.024, 9.636, 10.722], [7.734, 7.048, 6.28], [5.298, 6.482, 14.26], [5.009, 2.49, 10.923], [7.379, 4.413, 11.832], [8.251, 5.463, 12.725], [1.537, 5.432, 12.624], [1.374, 1.122, 10.644], [10.331, 5.324, 7.892], [3.412, 4.504, 10.863], [0.754, 5.048, 10.328], [8.783, 2.607, 9.637], [3.796, 4.386, 13.445], [3.7, 4.014, 6.213], [5.772, 8.579, 9.439], [1.876, 2.894, 12.501], [2.158, 7.99, 22.979], [5.656, 1.307, 24.506], [0.408, 1.62, 22.68], [5.655, 4.114, 24.444], [9.228, 8.23, 20.823], [9.159, 2.74, 22.974], [7.337, 1.712, 20.34], [0.607, 5.534, 19.502], [2.156, 1.307, 24.501], [3.963, 3.854, 20.333], [1.45, 6.388, 17.209], [5.66, 9.367, 24.452], [5.659, 7.991, 22.983], [8.69, 10.671, 20.381], [8.8, 6.276, 17.697], [3.909, 10.655, 24.078], [2.367, 7.942, 20.913], [0.41, 10.657, 24.076], [2.28, 10.483, 20.106], [3.908, 1.621, 22.686], [9.158, 6.554, 24.504], [5.653, 6.553, 24.506], [7.412, 9.399, 22.501], [2.136, 10.206, 17.97], [0.408, 6.873, 22.684], [10.6, 9.719, 20.259], [5.938, 10.599, 20.221], [2.156, 6.553, 24.499], [3.908, 6.874, 22.684], [2.154, 4.114, 24.439], [7.407, 6.875, 22.691], [1.973, 1.743, 17.358], [3.901, 4.143, 22.489], [0.405, 5.403, 24.068], [5.892, 2.021, 16.012], [0.408, 9.394, 22.498], [8.99, 3.526, 16.348], [10.211, 1.719, 17.07], [3.904, 5.404, 24.07], [5.657, 2.739, 22.977], [5.947, 6.935, 17.387], [6.692, 4.282, 17.3], [7.409, 10.657, 24.082], [5.641, 2.879, 20.855], [2.157, 2.739, 22.97], [7.387, 9.029, 20.344], [2.161, 9.365, 24.448], [9.156, 4.115, 24.442], [0.403, 4.145, 22.485], [10.812, 3.776, 20.342], [5.08, 5.215, 17.646], [2.117, 7.06, 19.163], [8.361, 1.105, 16.4], [7.406, 4.148, 22.491], [7.408, 1.624, 22.692], [9.16, 9.366, 24.456], [9.106, 2.85, 20.846], [4.172, 10.87, 17.648], [7.406, 5.404, 24.075], [10.273, 5.09, 17.427], [4.052, 9.449, 20.361], [5.615, 8.112, 20.847], [9.163, 1.308, 24.503], [3.882, 2.128, 16.863], [2.156, 3.079, 20.739], [7.531, 8.783, 18.364], [7.775, 8.241, 15.682], [10.709, 7.786, 14.788], [3.916, 9.397, 22.496], [4.993, 9.102, 14.976], [9.159, 7.993, 22.984], [7.624, 7.434, 17.189], [4.196, 4.622, 15.969], [3.824, 5.642, 19.397], [10.622, 10.895, 18.518], [3.462, 8.538, 18.618], [10.478, 3.297, 18.396], [1.836, 0.751, 14.873], [1.728, 9.943, 16.01], [10.188, 7.081, 11.636], [1.231, 6.629, 15.419], [0.304, 5.077, 15.428], [9.488, 3.705, 13.912], [6.312, 10.06, 16.511], [4.311, 3.33, 18.439], [2.841, 6.544, 14.829], [8.959, 7.846, 13.294], [3.835, 8.014, 12.741], [5.192, 2.019, 13.139], [7.405, 2.113, 18.512], [0.824, 8.562, 18.793], [7.384, 2.684, 16.834], [3.35, 1.666, 14.939]]}, "run_times": ["melt and quench of 2 cells with the learned potential PET-MAD, 64 runs (166 atoms): 2,904 to 7,029 s each on 4 vCPUs (AMD EPYC, Intel Xeon).", "r²SCAN relaxation, 128 runs (166 atoms): 100 to 1,535 s each on 16 vCPUs (AMD EPYC, Intel Xeon).", "HSE06 single point, 4 runs (166 atoms): 404 to 807 s each on 16 vCPUs (AMD EPYC, Intel Xeon)."]}